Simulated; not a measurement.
{"material": "amorphous SiO₂/largely crystalline HfO₂ with an oxide layer of Tl, at 3.6×10¹⁴ cations/cm²", "family": "thinner and thicker dipole layers between amorphous silica and largely crystalline hafnia", "design": {"dopant": "Tl", "codopant": null, "share": 50, "cations": 4}, "added_cations_1e14_per_cm2": {"Tl": 3.63}, "method": "Learned potentials made this structure. NEP89 quenched the two films, and PET-MAD relaxed them, and then, with every mass set to 25 u, melted the middle of the stack at 5000 K, held it at 3200 K for 4.5 ps, cooled it to 1400 K in 9 ps and then to 100 K, and relaxed it. r²SCAN at 500 eV (PAW, Γ point, dipole correction) then relaxed it for up to 12 steps, towards 0.12 eV/Å. Atoms tagged 0 stayed where the potentials put them, and those tagged 2 moved as one body. The undoped stacks' and crystalline oxides' values were calculated beforehand in the DFT code, with the same PAW files. A threshold shift is the vacuum step of a blank, which is the same stack with a layer of HfO₂, less this stack's. The blank's layer has as many cations as this one. What HSE06 adds to the blank is taken from a blank with eight. No cell was tested for whether bonds still join the silica to the hafnia.", "check_against_measurements": "At this dose the method failed its check. With La, Al and Y, mean shifts from the blank were 0.165 V off, where predicting no shift gives 0.166, though the three came out in the measured order. From the stack with no layer, which wasn't the check's zero, they were 0.05 V off. The measured values were interpolated or scaled from other doses, and the other elements and quantities are unchecked at this one. No measured shift was compared for Tl.", "limits": "There is no silicon channel, gate metal or fixed charge, and the layer was put at the interface by hand. The potentials have no explicit long-range electrostatics. PET-MAD's energies favour large dipoles more than r²SCAN's do, so it probably exaggerates differences between layers. The slab's free faces can set its gap. The melt's height is fixed by an assumed volume for each oxide, which the added thickness mostly repeats.", "note": "This is one small glass. Its step scatters from glass to glass by 0.6 to 1.2 V, depending on the layer, so only the mean of many is a prediction. A state's shares are as the DFT code divides it among the atoms, and another division would give other shares.", "zero_of_the_shifts": "The blank only adds HfO₂ to HfO₂, which should shift nothing, yet its vacuum step lies 0.21 ± 0.05 V from that of the stack with no layer, for an unknown cause. So the zero of these shifts is unsure by about that much, and those from the blank were mostly more negative than the measured ones.", "threshold_shift_of_all_cells_V": {"mean": -0.675, "standard_error": 0.078, "cells": 127, "mean_from_the_stack_with_no_layer": -0.463}, "r2SCAN": {"vacuum_step_hafnia_less_silica_eV": 0.225, "slab_gap_eV": 3.167, "highest_filled_state_shares": {"O": 0.65, "Si": 0.01, "Hf": 0.03, "Tl": 0.31}, "lowest_empty_state_shares": {"O": 0.5, "Si": 0.16, "Hf": 0.05, "Tl": 0.29}, "threshold_shift_V": -1.344, "largest_force_left_eV_per_angstrom": 0.485, "dopants": {"Tl": {"effective_coordination_number": 3.61, "oxygen_bond_angstrom": 2.59, "share_of_its_oxygens_on_Si": 0.47, "share_of_its_oxygens_on_Hf": 0.6}}, "Si_O_Si_bridges": 46, "oxygens_on_one_Si": 3, "O_O_bonds": 0}, "HSE06_on_that_structure": {"vacuum_step_hafnia_less_silica_eV": 0.224, "slab_gap_eV": 3.821}, "structure_from_the_learned_potentials": {"cell_angstrom": [10.5, 10.5, 28.0], "elements": "O O O O Si O O Si O O O Si O O Si O O Si O O O O O O O O O O Si O Si O Si O O Si O Si O O O O Si O Si O O Si O O Si Si Si O O Si O O O O O Si Si O Si Si O Si Si Si O O O O O O O O O O O Hf Hf O Hf Hf O O O O O O O O O O O O O Hf O Hf O Hf O O O Hf O O O O Hf O O O O O Hf O Hf O Hf Hf Hf Hf Hf Hf Hf Hf O O O Hf Hf O O Hf O O O Hf O Hf O Tl Tl Tl Tl O", "tags": "101111010100111100110011010010011000100010010101010101110000000101001001112111112221212111222121222222121211122211112212112111112122122222221112111111", "positions_angstrom": [[1.27, 1.973, 10.083], [8.316, 8.392, 5.488], [5.415, 4.54, 12.054], [2.068, 0.46, 11.992], [2.72, 1.685, 11.149], [6.26, 2.094, 12.187], [6.318, 6.711, 5.309], [5.002, 3.098, 12.702], [1.421, 1.264, 5.563], [6.454, 0.554, 10.179], [6.534, 1.057, 5.988], [5.37, 5.598, 6.001], [4.526, 9.256, 10.374], [4.492, 5.195, 9.642], [8.875, 9.24, 12.832], [0.2, 3.073, 12.305], [9.181, 1.003, 5.629], [1.27, 0.757, 8.86], [7.68, 10.292, 12.417], [8.765, 1.619, 11.028], [0.269, 9.429, 5.764], [5.67, 9.144, 5.796], [8.448, 7.733, 12.271], [3.193, 7.397, 9.178], [2.613, 5.385, 7.604], [6.668, 6.438, 10.717], [7.86, 4.992, 8.165], [8.038, 2.604, 7.346], [5.238, 5.727, 11.003], [3.978, 0.631, 5.764], [2.709, 4.539, 6.22], [9.158, 6.184, 10.121], [3.538, 8.005, 10.654], [3.137, 3.019, 6.517], [5.168, 0.045, 8.061], [8.206, 8.943, 8.388], [1.131, 9.928, 9.737], [0.126, 0.5, 6.146], [1.202, 4.577, 5.627], [2.591, 0.856, 7.933], [3.484, 2.776, 12.012], [9.595, 8.329, 7.809], [6.825, 8.054, 6.07], [4.272, 6.907, 11.576], [2.78, 1.459, 6.432], [3.835, 1.192, 10.09], [8.992, 4.563, 5.826], [8.077, 7.221, 10.776], [10.44, 6.802, 5.835], [4.871, 2.974, 14.26], [10.389, 5.257, 6.308], [1.239, 9.688, 11.353], [3.793, 6.082, 8.444], [10.298, 9.567, 12.013], [9.607, 3.626, 9.816], [7.284, 1.049, 11.476], [3.939, 5.173, 5.332], [8.042, 10.459, 7.822], [7.034, 8.044, 7.699], [0.086, 0.824, 7.759], [4.993, 6.322, 7.401], [9.786, 8.22, 6.194], [7.77, 4.099, 6.816], [8.101, 8.647, 9.956], [9.235, 4.966, 9.035], [4.99, 0.129, 9.658], [6.305, 4.276, 6.157], [5.329, 0.082, 6.438], [10.028, 2.634, 10.984], [7.97, 1.132, 6.711], [10.423, 5.112, 7.943], [2.193, 8.394, 11.483], [4.751, 1.74, 17.078], [9.983, 3.53, 18.891], [5.791, 7.034, 22.637], [9.937, 7.042, 19.045], [4.681, 3.522, 18.995], [7.545, 5.345, 16.969], [4.681, 0.009, 19.032], [4.708, 8.783, 17.059], [8.554, 1.783, 20.874], [1.834, 8.78, 22.263], [4.42, 0.031, 21.164], [2.013, 3.532, 18.764], [9.668, 3.533, 21.164], [6.139, 5.242, 18.516], [5.832, 5.278, 20.681], [10.022, 5.428, 17.01], [7.202, 7.01, 18.87], [7.527, 8.743, 17.039], [8.233, 7.029, 22.689], [2.981, 0.031, 22.688], [3.305, 5.281, 20.876], [4.731, 5.304, 17.073], [0.54, 7.033, 22.635], [1.97, 7.024, 18.8], [5.791, 3.53, 22.639], [0.584, 8.779, 20.678], [2.982, 3.53, 22.691], [1.833, 5.28, 22.263], [8.233, 0.03, 22.687], [7.086, 8.78, 22.264], [10.021, 8.722, 17.042], [1.834, 1.779, 22.263], [2.265, 8.797, 16.983], [0.582, 5.281, 20.677], [9.924, 10.46, 19.029], [0.848, 8.77, 18.562], [4.675, 7.047, 19.024], [3.304, 1.782, 20.875], [8.556, 8.78, 20.874], [8.553, 5.282, 20.873], [8.661, 7.018, 17.457], [7.208, 3.508, 18.667], [2.29, 5.284, 16.961], [7.219, 0.009, 18.833], [8.232, 3.532, 22.691], [5.832, 1.773, 20.681], [3.456, 7.016, 17.429], [0.581, 1.772, 20.679], [3.47, 3.543, 17.363], [9.115, 3.356, 15.18], [7.084, 1.779, 22.265], [6.092, 8.764, 18.546], [3.432, 0.025, 17.455], [0.84, 5.261, 18.502], [0.85, 1.798, 18.534], [8.735, 3.536, 17.076], [4.419, 3.532, 21.167], [6.152, 1.784, 18.544], [2.982, 7.03, 22.689], [5.832, 8.779, 20.681], [1.965, 0.03, 18.833], [9.67, 0.032, 21.162], [7.085, 5.281, 22.265], [3.304, 8.781, 20.874], [0.541, 3.533, 22.633], [4.42, 7.033, 21.164], [5.792, 0.032, 22.637], [0.541, 0.031, 22.635], [7.529, 1.665, 16.952], [8.68, 10.468, 17.407], [10.022, 1.599, 17.069], [9.67, 7.032, 21.162], [9.168, 9.312, 14.379], [6.018, 0.962, 14.918], [0.76, 8.184, 14.819], [9.754, 5.052, 13.818], [0.319, 1.612, 14.58], [2.297, 1.768, 16.973]]}, "structure_after_r2SCAN": {"cell_angstrom": [10.5, 10.5, 28.0], "elements": "O O O O Si O O Si O O O Si O O Si O O Si O O O O O O O O O O Si O Si O Si O O Si O Si O O O O Si O Si O O Si O O Si Si Si O O Si O O O O O Si Si O Si Si O Si Si Si O O O O O O O O O O O Hf Hf O Hf Hf O O O O O O O O O O O O O Hf O Hf O Hf O O O Hf O O O O Hf O O O O O Hf O Hf O Hf Hf Hf Hf Hf Hf Hf Hf O O O Hf Hf O O Hf O O O Hf O Hf O Tl Tl Tl Tl O", "tags": "101111010100111100110011010010011000100010010101010101110000000101001001112111112221212111222121222222121211122211112212112111112122122222221112111111", "positions_angstrom": [[1.343, 1.966, 10.048], [8.316, 8.392, 5.488], [5.332, 4.484, 12.142], [2.137, 0.4, 11.898], [2.755, 1.671, 11.102], [6.28, 2.086, 12.147], [6.318, 6.711, 5.309], [4.98, 2.989, 12.764], [1.421, 1.264, 5.563], [6.494, 0.468, 10.199], [6.534, 1.057, 5.988], [5.37, 5.598, 6.001], [4.528, 9.236, 10.368], [4.491, 5.191, 9.652], [8.904, 9.201, 12.885], [0.188, 3.138, 12.264], [9.181, 1.003, 5.629], [1.27, 0.757, 8.86], [7.776, 10.296, 12.411], [8.77, 1.619, 10.997], [0.269, 9.429, 5.764], [5.67, 9.144, 5.796], [8.449, 7.732, 12.286], [3.201, 7.398, 9.164], [2.613, 5.385, 7.604], [6.67, 6.362, 10.789], [7.86, 4.992, 8.165], [8.038, 2.604, 7.346], [5.218, 5.664, 11.055], [3.978, 0.631, 5.764], [2.709, 4.539, 6.22], [9.151, 6.149, 10.146], [3.552, 7.979, 10.648], [3.137, 3.019, 6.517], [5.168, 0.045, 8.061], [8.206, 8.943, 8.388], [1.057, 9.925, 9.727], [0.126, 0.5, 6.146], [1.202, 4.577, 5.627], [2.591, 0.856, 7.933], [3.478, 2.72, 12.042], [9.595, 8.329, 7.809], [6.825, 8.054, 6.07], [4.269, 6.882, 11.583], [2.78, 1.459, 6.432], [3.911, 1.207, 10.077], [8.992, 4.563, 5.826], [8.067, 7.181, 10.809], [10.44, 6.802, 5.835], [4.853, 2.674, 14.287], [10.389, 5.257, 6.308], [1.239, 9.655, 11.334], [3.793, 6.082, 8.444], [10.34, 9.526, 12.088], [9.599, 3.572, 9.729], [7.314, 1.033, 11.476], [3.939, 5.173, 5.332], [8.042, 10.459, 7.822], [7.034, 8.044, 7.699], [0.086, 0.824, 7.759], [4.993, 6.322, 7.401], [9.786, 8.22, 6.194], [7.77, 4.099, 6.816], [8.084, 8.586, 9.946], [9.235, 4.966, 9.035], [5.02, 0.106, 9.662], [6.305, 4.276, 6.157], [5.329, 0.082, 6.438], [9.978, 2.678, 10.988], [7.97, 1.132, 6.711], [10.423, 5.112, 7.943], [2.183, 8.354, 11.431], [4.824, 0.584, 16.645], [10.099, 2.382, 18.476], [5.928, 5.873, 22.177], [10.069, 5.885, 18.583], [4.793, 2.381, 18.512], [7.62, 4.194, 16.547], [4.816, -1.143, 18.572], [4.8, 7.636, 16.616], [8.69, 0.622, 20.415], [1.97, 7.618, 21.804], [4.556, -1.13, 20.704], [2.127, 2.38, 18.256], [9.804, 2.372, 20.704], [6.234, 4.099, 18.088], [5.968, 4.116, 20.221], [10.111, 4.227, 16.564], [7.326, 5.868, 18.445], [7.625, 7.548, 16.542], [8.369, 5.868, 22.23], [3.118, -1.131, 22.228], [3.441, 4.12, 20.416], [4.831, 4.194, 16.648], [0.677, 5.871, 22.176], [2.094, 5.879, 18.348], [5.928, 2.369, 22.179], [0.72, 7.618, 20.219], [3.118, 2.369, 22.232], [1.969, 4.119, 21.804], [8.369, -1.131, 22.228], [7.222, 7.618, 21.805], [10.124, 7.498, 16.552], [1.97, 0.617, 21.804], [2.336, 7.65, 16.487], [0.718, 4.12, 20.217], [10.049, 9.302, 18.477], [0.939, 7.616, 18.106], [4.806, 5.897, 18.57], [3.441, 0.621, 20.415], [8.692, 7.619, 20.415], [8.689, 4.12, 20.414], [8.753, 5.851, 17.029], [7.315, 2.336, 18.23], [2.384, 4.157, 16.481], [7.356, -1.15, 18.284], [8.369, 2.371, 22.231], [5.968, 0.611, 20.222], [3.57, 5.867, 16.99], [0.718, 0.61, 20.22], [3.605, 2.426, 16.843], [8.881, 2.314, 14.723], [7.221, 0.618, 21.806], [6.223, 7.621, 18.079], [3.528, -1.139, 17.024], [0.961, 4.104, 18.045], [0.96, 0.644, 18.084], [8.775, 2.349, 16.71], [4.555, 2.37, 20.708], [6.255, 0.602, 18.09], [3.118, 5.869, 22.229], [5.969, 7.617, 20.221], [2.088, -1.14, 18.406], [9.806, -1.13, 20.702], [7.221, 4.119, 21.806], [3.441, 7.619, 20.414], [0.678, 2.371, 22.173], [4.556, 5.871, 20.705], [5.928, -1.13, 22.177], [0.677, -1.13, 22.176], [7.564, 0.521, 16.441], [8.793, 9.325, 16.768], [10.097, 0.56, 16.617], [9.806, 5.87, 20.702], [9.123, 9.267, 14.451], [5.843, 0.218, 14.464], [0.765, 7.403, 14.407], [9.131, 4.442, 14.01], [0.532, 1.141, 14.334], [2.382, 0.584, 16.514]]}, "run_times": ["melt and quench of 2 cells with the learned potential PET-MAD, 64 runs (150 atoms): 1,851 to 4,333 s each on 4 vCPUs (AMD EPYC, Intel Xeon).", "r²SCAN relaxation, 127 runs (150 atoms): 107 to 1,980 s each on 16 vCPUs (AMD EPYC, Intel Xeon).", "HSE06 single point, 4 runs (150 atoms): 478 to 861 s each on 16 vCPUs (AMD EPYC, Intel Xeon)."]}